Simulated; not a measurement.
{"formula": "SmNiGe2", "space_group": "Cmcm", "property": "orbital make-up of the electronic states", "method": {"name": "r²SCAN, with Löwdin's projections of the states", "program": "our DFT code", "known_error": "In our tests on 61 crystals, our DFT code and VASP agreed within 0.05 eV on a centre and 1 point on a share nine times in ten, but another choice of orbitals often changes a share by 10 to 60% of itself, and typically moves a centre by 0.1 eV, or by 0.3 for an early metal's d and 0.7 for a metal's p."}, "notes": ["Our DFT code projects the states on free atoms' orbitals, made orthogonal by Löwdin's method, and our own script averages over energy, so counts and shares are approximate.", "A shell's centre is the mean energy of the middle 80% of its filled states, over all its element's atoms, and its marks are the means around their 10% and 90% points. Its count includes its share of the bonds, so a formally empty shell has one too.", "Energies are from the Fermi level, and states are counted down to −12 eV, or −17 for Sm 5d, Ge 4s and Ge 4p. A shell may have gaps between its marks, so its centre is a mean and needn't be a level. Weight in a distant band can pull a mark far out, and the centre too.", "Densities of states are of both spins, and are converged to about 5%, except beside narrow peaks and in dips. Those at the Fermi level are averaged over about 0.1 eV, so beside a steep edge they take in its tail.", "The rest of the states lies in shells that aren't named, such as most elements' outer s, or in no orbital, as between the atoms. Most metals' empty p shells aren't projected on, so their neighbours' counts and shares take in part of that weight.", "The d shell of Sm is wide enough to take in part of the neighbours' states, so its weight in the filled states and at the Fermi level can be too high.", "The remaining notes are on the crystal's structure and ground state.", "Sm is calculated as trivalent, with its 4f electrons held in the core, so their moment and levels are left out. Its PAW file is pslibrary's, regenerated with an added f projector that was set by agreement with VASP."], "caution": "The crystal's structure or ground state is in some doubt; see the notes after the results.", "values": {"filled_shells": {"Sm 5d": {"electrons_per_atom": 2.3, "centre_eV": -2.77, "lower_mark_eV": -8.5, "upper_mark_eV": -0.5}, "Ni 3d": {"electrons_per_atom": 8.9, "centre_eV": -2.35, "lower_mark_eV": -3.8, "upper_mark_eV": -1.2}, "Ge 4s": {"electrons_per_atom": 1.4, "centre_eV": -9.14, "lower_mark_eV": -11.3, "upper_mark_eV": -4.5}, "Ge 4p": {"electrons_per_atom": 2.9, "centre_eV": -3.46, "lower_mark_eV": -7.3, "upper_mark_eV": -1.0}}, "states_at_the_fermi_level_per_eV_per_atom": 0.41, "mean_states_per_eV_per_atom_in_ranges_from_the_fermi_level": {"−1.5 to 0 eV": 0.55, "−0.3 to 0 eV": 0.42, "0 to 0.3 eV": 0.36, "0 to 1.5 eV": 0.3}, "shares_at_the_fermi_level_percent": {"Ni 3d": 30, "Sm 5d": 30, "Ge 4p": 28, "Ge 4s": 7, "the rest": 5}, "states_at_the_fermi_level_per_eV_per_atom_of_its_element": {"Sm 5d": 0.49, "Ni 3d": 0.49, "Ge 4s": 0.053, "Ge 4p": 0.23}}, "structure": {"cell": {"a": 4.175, "b": 16.635, "c": 4.168}, "sites": [["Sm", "4c", 0, 0.1084, 0.25], ["Ni", "4c", 0, 0.319, 0.25], ["Ge", "4c", 0, 0.4576, 0.25], ["Ge", "4c", 0, 0.7494, 0.25]], "relaxed_in": "r²SCAN", "starting_structure": "a calculated one from the Materials Project"}, "ground_state": {"method": "r²SCAN", "program": "our DFT code", "energy_above_hull_meV_per_atom": 0, "magnetic_order_without_4f_moments": "none"}, "notes_on_the_results": {"notes": ["Within 1.5 eV of the Fermi level the density of states, per eV and atom and averaged over about 0.1 eV, is highest (0.86) at the lower end of that range. Within 1.5 eV of the Fermi level it is lowest (0.25) at +0.70 eV.", "The remaining notes are on the crystal's structure and ground state.", "Learned potentials relaxed some other structures of this formula and put them higher, and DFT didn't calculate them, so one may still be lower."]}, "run_times": {"this_property": ["Our DFT code, r²SCAN single point with density of states (8 atoms, 9×9×9 k-mesh, 16×16×16 k-mesh for the density of states): 40 s on 16 vCPUs (AMD EPYC)."]}}